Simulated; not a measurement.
{"formula": "K2MnV2O7", "space_group": "P-42_1m", "property": "altermagnetism and spin splitting", "method": {"name": "r²SCAN+U (U = 1.7 eV on Mn and 1 eV on V)", "program": "dft", "known_error": "Its classing of a given order agreed with a second analysis for all 137 antiferromagnets in our tests, and r²SCAN overstated the largest splitting by 40% in the one metal that we set against photoemission (Yang et al., arXiv:2405.12575)."}, "notes": ["These values belong to the calculated collinear order, which may well not be the real one, and another order would have others.", "The splittings leave out spin–orbit coupling, and are between each band and the same band of the other spin at its k-point. Bands are paired in order of energy, which understates a splitting where they cross.", "A mean splitting is over a k-mesh with points where symmetry allows no splitting, which in our tests made it typically 5% too low, and can hide most of a small one.", "The remaining notes are on the crystal's structure and ground state.", "In our tests on oxides of divalent Mn or Ni, the gap in r²SCAN with a U was mostly too narrow, by up to 1.8 eV.", "r²SCAN+U can choose the wrong magnetic order, or give one to a crystal that really has none."], "structure": {"cell": {"a": 8.607, "c": 5.527}, "sites": [["K", "4e", 0.1612, 0.6612, 0.4904], ["Mn", "2a", 0, 0, 0], ["V", "4e", 0.3597, 0.8597, 0.0566], ["O", "2c", 0, 0.5, 0.8401], ["O", "4e", 0.3549, 0.8549, 0.7582], ["O", "8f", 0.0877, 0.1852, 0.8215]], "relaxed_in": "r²SCAN+U (U = 1.7 eV on Mn and 1 eV on V)", "starting_structure": "a calculated one from the Materials Project"}, "values": {"is_altermagnet": true, "largest_spin_moment_within_a_sphere_μB": 4.01, "wave_type": "g", "mean_splitting_in_the_top_1_eV_of_filled_states_eV": 0.0, "mean_splitting_in_the_bottom_1_eV_of_empty_states_eV": 0.001, "largest_splitting_in_those_filled_states_eV": 0.002, "is_clearly_below_other_sorts_of_order": false, "best_other_order_less_best_altermagnet_meV_per_magnetic_atom": -0.1}, "ground_state": {"method": "r²SCAN+U", "program": "dft", "energy_above_hull_meV_per_atom": 0, "magnetic_order": "antiferromagnetic"}, "notes_on_the_results": {"notes": ["In the calculated order, spins are parallel out to 5.53 Å, and opposed in all of the Mn–Mn pairs at 6.09 Å and in all at 8.22 Å. The real crystal's pattern can be another.", "It is an altermagnet, of g-wave type. No translation or inversion takes one spin's atoms to the other's, but a twofold screw rotation does. So the two spins' bands are split, with a sign that changes across four surfaces through Γ. Of the orders that were searched, the best that isn't an altermagnet lies within 0.5 meV per Mn of it, which is too close to rank. That compares the best order of each sort on the structure and k-points of the search's rougher runs, and so leaves out what each gains by relaxing. An order that alternates from cell to cell is no altermagnet. For each of the 5 distinct ways to double the cell, the one that is most like this order was also run, with no atom moved from this order's own relaxed structure. The lowest of those, which alternates across the (001) planes, lies within 0.5 meV per Mn of it, which is too close to rank. The energy that is given for the best other order counts the lowest of the doubled cells too."]}, "run_times": {"this_property": ["r²SCAN+U single point, 6 runs (spin-polarised): from 18 s (24 atoms, 64 k-points) to 62 s (48 atoms, 32 k-points) on 16 vCPUs (AMD EPYC), summing to 4.7 min."]}}